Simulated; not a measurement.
{"formula": "Li2BaMg2Si2", "space_group": "R-3m", "property": "Seebeck coefficient against doping and temperature", "of": {"carriers": "electrons"}, "method": {"name": "Boltzmann equation at a constant relaxation time, on r²SCAN's bands with spin–orbit coupling", "program": "The DFT code and BoltzTraP2 26.3.1", "known_error": "In our tests on six undoped semimetals at 300 K, it had the wrong sign in four, and missed the measured coefficients by 9 to 177 μV/K. In later tests with the DFT code on ScAs and WSi₂, whose bands overlap by over 1 eV, it had the right signs, and missed their small coefficients by up to 7 μV/K. Our only test on a doped crystal whose bands overlap by over 0.1 eV in r²SCAN was Cu₃SbSe₄, which is really a semiconductor, and there it missed measured coefficients by up to 340 μV/K. Our checks add no k-points between the lines that a note describes, so a value can occasionally be off by several times what they show, above all where many bands cross near an edge, as in a supercell."}, "notes": ["Each mass is that of one parabolic band with as many electrons and the same conductivity or Seebeck coefficient. Those are of the electrons alone, and count the undoped crystal's own among them.", "The values without an axis are for grains of all orientations side by side.", "While one sign of carrier conducts, the coefficient depends on how the relaxation time changes with energy, and not on its length. The second set of values has scattering in proportion to the density of states, which in doped crystals missed measurements by more, nearly always falling short, and sometimes had the wrong sign. Among undoped semimetals it had the measured sign in CoSi, NbP, NbAs, TaAs and ScAs, but on r²SCAN's bands not in Fe₂VAl.", "Doping only moves the Fermi level in the static crystal's bands, which is crude at 10²¹ per cm³. Phonon drag and polarons are left out, and whether the crystal can be so doped or so heated isn't calculated."], "caution": "Some of these results are doubtful; see the notes after them.", "structure": {"cell": {"a": 4.567, "c": 26.178}, "sites": [["Li", "6c", 0, 0, 0.4303], ["Ba", "3a", 0, 0, 0], ["Mg", "6c", 0, 0, 0.1357], ["Si", "6c", 0, 0, 0.2413]], "relaxed_in": "r²SCAN", "starting_structure": "a measured one from the Crystallography Open Database"}, "values": {"net_doping_per_cm3": [1e+18, 1e+19, 1e+20, 1e+21], "seebeck_coefficient_microvolt_per_K": {"300 K": [-20, -25, -55, -28], "600 K": [-27, -30, -62, -56], "900 K": [-29, -32, -57, -80]}, "seebeck_coefficient_with_scattering_by_density_of_states_microvolt_per_K": {"300 K": [-14, -19, -50, -6], "600 K": [-16, -19, -39, -13], "900 K": [-19, -20, -31, -22]}, "seebeck_coefficient_by_axis_microvolt_per_K": {"a": {"300 K": [12, 7, -36, -30], "600 K": [12, 8, -32, -60], "900 K": [11, 8, -22, -84]}, "c": {"300 K": [-87, -88, -83, -25], "600 K": [-111, -112, -114, -51], "900 K": [-119, -120, -124, -74]}}, "conductivity_over_relaxation_time_1e18_per_ohm_m_s": {"300 K": [9.6, 9.7, 12, 59], "600 K": [14, 14, 16, 57], "900 K": [20, 20, 21, 55]}, "conductivity_over_relaxation_time_by_axis_1e18_per_ohm_m_s": {"a": {"300 K": [9.8, 9.7, 10, 52], "600 K": [15, 15, 15, 50], "900 K": [21, 21, 21, 49]}, "c": {"300 K": [9.4, 9.8, 15, 74], "600 K": [14, 14, 18, 71], "900 K": [18, 19, 22, 67]}}, "undoped_seebeck_coefficient_microvolt_per_K": {"300 K": -20, "600 K": -26, "900 K": -29}, "undoped_seebeck_coefficient_with_scattering_by_density_of_states_microvolt_per_K": {"300 K": -13, "600 K": -16, "900 K": -18}, "undoped_seebeck_coefficient_by_axis_microvolt_per_K": {"a": {"300 K": 12, "600 K": 12, "900 K": 11}, "c": {"300 K": -87, "600 K": -110, "900 K": -119}}, "undoped_conductivity_over_relaxation_time_1e18_per_ohm_m_s": {"300 K": 9.6, "600 K": 14, "900 K": 20}, "undoped_conductivity_over_relaxation_time_by_axis_1e18_per_ohm_m_s": {"a": {"300 K": 9.8, "600 K": 15, "900 K": 21}, "c": {"300 K": 9.3, "600 K": 13, "900 K": 18}}, "undoped_carriers_of_each_sign_per_cm3": {"300 K": 6.8e+19, "600 K": 1.1e+20, "900 K": 1.7e+20}, "fermi_level_above_the_conduction_band_bottom_eV": {"300 K": [0.05, 0.06, 0.09, 0.34], "600 K": [0.05, 0.05, 0.09, 0.33], "900 K": [0.05, 0.05, 0.08, 0.31]}, "conductivity_mass_in_electron_masses": {"300 K": [0.35, 0.35, 0.36, 0.48], "600 K": [0.38, 0.38, 0.39, 0.5], "900 K": [0.42, 0.42, 0.43, 0.52]}, "seebeck_mass_in_electron_masses": {"300 K": [0.93, 0.93, 0.93, 0.94], "600 K": [0.93, 0.93, 0.93, 0.97], "900 K": [0.94, 0.94, 0.95, 0.99]}, "highest_power_factor_over_relaxation_time_1e10_W_per_m_K2_s": {"300 K": 7.2, "600 K": 20, "900 K": 35}, "doping_at_that_power_factor_per_cm3": {"300 K": 3e+20, "600 K": 6e+20, "900 K": 9e+20}, "seebeck_coefficient_at_that_power_factor_microvolt_per_K": {"300 K": -57, "600 K": -75, "900 K": -83}, "overlap_of_these_bands_eV": 0.11}, "ground_state": {"method": "r²SCAN", "program": "dft", "energy_above_hull_meV_per_atom": 0, "magnetic_order": "none"}, "notes_on_the_results": {"notes": ["The undoped crystal's own electrons and holes change the coefficient by 10 μV/K or more up to 10²⁰ per cm³ at 300 K, up to 10²⁰ at 600 K and up to 10²⁰ at 900 K, and the second set's often at heavier doping and lower temperature too. Those values hang on the overlap, and on giving electrons and holes the same relaxation time. r²SCAN can close a real gap. HSE06 gives these bands no gap.", "The bands have an overlap of 0.11 eV, against an overlap of 0.10 eV without spin–orbit coupling. A narrow gap or an overlap can change much with the method, and these results with it.", "Within 0.3 eV of their bottom, the conduction bands have minima at the zone-boundary point k = (0, 0.5, 1) (3 valleys). Here k is in the reciprocal axes of the conventional cell. Valleys with a barrier of under 15 meV between them count as one. Where two bands cross, the interpolation can make the crossing look like a valley.", "The sums count the calculated bands' states within 1.2 eV of the band edges, with BoltzTraP2's limit on the Fermi function's argument (fd._FD_XMAX) set to 60. For the second set, our script finds the mean squared velocity at each energy in bins of 0.005 meV, on up to eight randomly shifted k-meshes.", "BoltzTraP2 interpolated the bands from 915 k-points that symmetry leaves distinct, and misses further points near the edges by about 1 meV. The crystal's lattice planes lie up to 8.7 Å apart, so each k-point near a band edge was put on a line of 16 across the zone, at right angles to those planes. As a check, the sums were repeated with lines of half as many, and with a Fourier series that is smoother from one line to the next, and on a coarser mesh of the interpolated bands, each time with other random shifts. That changes the given tables of Seebeck coefficients and conductivities by 1% or less, with a coefficient's size taken as at least 86 μV/K and at most 500.", "If the real crystal has a gap, even HSE06 may leave it too narrow or closed, since the structure was relaxed without one, which can move the bonds that set it.", "The undoped values hang on the overlap, and the coefficient above all on the assumption that electrons and holes have the same relaxation time.", "The highest power factor is sought among the dopings of 10¹⁷ to 10²¹ per cm³ that give the coefficient the carriers' own sign, and leave the Fermi level within 0.5 eV of the overlap. At 300, 600 and 900 K its coefficient is under 100 μV/K in size, so the carriers' own conduction of heat would leave a poor thermoelectric.", "The remaining notes are on the crystal's structure and ground state.", "The ground state's bands, in r²SCAN, touch or overlap only slightly, and that functional can close a real gap."]}, "run_times": {"this_property": ["r²SCAN+SOC single point with band energies, 4 runs (7 atoms, 392 k-points): from 11 s (bands at 126 k-points) to 36 s (bands at 198 k-points) on 16 vCPUs, summing to 74 s.", "r²SCAN+SOC single point with band energies, 3 runs (7 atoms, 392 k-points): from 2.1 min (bands at 192 k-points) to 2.2 min (bands at 193 k-points) on 4 vCPUs (Intel Xeon), summing to 6.5 min.", "BoltzTraP2, band interpolation and Boltzmann transport, 4 runs (7 atoms, 7 bands): from 35 s to 71 s (both of those: 915 irreducible k-points) on 4 vCPUs (AMD EPYC), summing to 3.4 min.", "BoltzTraP2, band interpolation and search for valleys (7 atoms, 7 bands, 344 irreducible k-points): 14 s on 4 vCPUs (AMD EPYC).", "Together these used 60 vCPU-minutes."]}}